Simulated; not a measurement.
{"formula": "BiNbO4", "space_group": "C2/c", "property": "Seebeck coefficient against doping and temperature", "of": {"carriers": "electrons"}, "method": {"name": "Boltzmann equation at a constant relaxation time, on r²SCAN's bands with spin–orbit coupling", "program": "The DFT code and BoltzTraP2 26.3.1", "known_error": "In our only tests with gaps over 1 eV in r²SCAN, on three oxides and TiCoSb, whose gaps reach 2.2 eV, it fell short of all 14 measured coefficients, typically by a third."}, "notes": ["BoltzTraP2 interpolated the bands from 512 k-points that symmetry leaves distinct, and misses further points near the edges by about 1 meV.", "Each mass is that of one parabolic band with as many electrons and the same conductivity or Seebeck coefficient.", "The values without an axis are for grains of all orientations side by side. In so low a symmetry the axes are the conductivity's principal ones, which are found anew at each doping and temperature.", "While one sign of carrier conducts, the coefficient depends on how the relaxation time changes with energy, and not on its length. The second set of values has scattering in proportion to the density of states, which in doped crystals missed measurements by more, nearly always falling short, and sometimes had the wrong sign.", "Doping only moves the Fermi level in the static crystal's bands, which is crude at 10²¹ per cm³. Phonon drag and polarons are left out, and whether the crystal can be so doped or so heated isn't calculated.", "The remaining notes are on the crystal's structure and ground state.", "With spin–orbit coupling a gap in r²SCAN is usually too narrow, so it needn't be nearer the real one than the gap without."], "caution": "Some of these results are doubtful; see the notes after them.", "structure": {"cell": {"a": 7.176, "b": 11.265, "c": 5.112, "beta": 130.09}, "sites": [["Bi", "4e", 0, 0.134, 0.25], ["Nb", "4e", 0, 0.6002, 0.25], ["O", "8f", 0.1527, 0.2927, 0.6609], ["O", "8f", 0.2323, 0.4678, 0.1996]], "relaxed_in": "r²SCAN", "starting_structure": "a calculated one from the Alexandria database"}, "values": {"net_doping_per_cm3": [1e+18, 1e+19, 1e+20, 1e+21], "seebeck_coefficient_microvolt_per_K": {"300 K": [-650, -452, -258, -94], "600 K": [-742, -544, -348, -165], "900 K": [-796, -598, -400, -210]}, "seebeck_coefficient_with_scattering_by_density_of_states_microvolt_per_K": {"300 K": [-593, -395, -206, -46], "600 K": [-683, -484, -288, -107], "900 K": [-739, -541, -344, -157]}, "seebeck_coefficient_by_axis_microvolt_per_K": {"best conducting": {"300 K": [-647, -449, -254, -86], "600 K": [-735, -536, -340, -162], "900 K": [-794, -596, -399, -212]}, "second": {"300 K": [-664, -466, -272, -106], "600 K": [-754, -555, -357, -160], "900 K": [-789, -591, -392, -193]}, "third": {"300 K": [-642, -445, -257, -128], "600 K": [-773, -575, -379, -200], "900 K": [-827, -629, -431, -239]}}, "conductivity_over_relaxation_time_1e18_per_ohm_m_s": {"300 K": [0.016, 0.16, 1.5, 13], "600 K": [0.013, 0.13, 1.2, 11], "900 K": [0.01, 0.1, 1.0, 9.5]}, "conductivity_over_relaxation_time_by_axis_1e18_per_ohm_m_s": {"best conducting": {"300 K": [0.033, 0.33, 3.3, 26], "600 K": [0.025, 0.25, 2.5, 22], "900 K": [0.02, 0.2, 2.0, 19]}, "second": {"300 K": [0.01, 0.1, 1.0, 9.6], "600 K": [0.0095, 0.095, 0.94, 8.4], "900 K": [0.0079, 0.079, 0.78, 7.0]}, "third": {"300 K": [0.0035, 0.035, 0.33, 3.0], "600 K": [0.0031, 0.031, 0.31, 3.0], "900 K": [0.003, 0.03, 0.3, 2.9]}}, "fermi_level_above_the_conduction_band_bottom_eV": {"300 K": [-0.13, -0.07, -0.01, 0.09], "600 K": [-0.33, -0.21, -0.08, 0.06], "900 K": [-0.54, -0.37, -0.19, 0.01]}, "conductivity_mass_in_electron_masses": {"300 K": [1.8, 1.8, 1.8, 2.2], "600 K": [2.2, 2.2, 2.3, 2.6], "900 K": [2.7, 2.7, 2.7, 3.0]}, "seebeck_mass_in_electron_masses": {"300 K": [3.4, 3.4, 3.4, 3.4], "600 K": [3.4, 3.4, 3.4, 3.5], "900 K": [3.5, 3.5, 3.5, 3.5]}, "highest_power_factor_over_relaxation_time_1e10_W_per_m_K2_s": {"300 K": 13, "600 K": 30, "900 K": 42}, "doping_at_that_power_factor_per_cm3": {"300 K": 4e+20, "600 K": 1e+21, "900 K": 1e+21}, "seebeck_coefficient_at_that_power_factor_microvolt_per_K": {"300 K": -154, "600 K": -165, "900 K": -210}, "gap_of_these_bands_eV": 2.7}, "ground_state": {"method": "r²SCAN", "program": "dft", "energy_above_hull_meV_per_atom": 18, "magnetic_order": "none"}, "notes_on_the_results": {"notes": ["The bands have a gap of 2.70 eV, against a gap of 2.94 eV without spin–orbit coupling.", "Within 0.3 eV of their bottom, the conduction bands have minima at a point near k = (0.48, 0, −0.46) (2 valleys), at a point near k = (0.52, 0, −0.2) (2 valleys, 0.10 eV higher), at the zone-boundary point k = (0.5, 0.5, 0) (one valley, 0.26 eV higher) and at a point near k = (0.29, 0, −0.55) (2 valleys, 0.28 eV higher). Here k is in the reciprocal axes of the conventional cell. Valleys with a barrier of under 15 meV between them count as one.", "The highest power factor is sought among the dopings of 10¹⁷ to 10²¹ per cm³ that give the coefficient the carriers' own sign, and leave the Fermi level within 0.5 eV of the gap. At 600 and 900 K it is still rising at one of those limits.", "The remaining notes are on the crystal's structure and ground state.", "The crystal lies 18 meV per atom above another structure of this formula, a measured one (COD 1532718) in space group Pnna.", "Without spin–orbit coupling, a wide gap in r²SCAN of an oxide of Bi is typically within about 10% of the measured edge of absorption."]}, "run_times": {"this_property": ["r²SCAN+SOC single point with band energies, 3 runs (12 atoms, 60 k-points): from 18 s (bands at 84 k-points) to 43 s (bands at 295 k-points) on 16 vCPUs (AMD EPYC), summing to 91 s.", "BoltzTraP2, band interpolation and Boltzmann transport (12 atoms, 8 bands, 512 irreducible k-points): 7 s on 4 vCPUs (AMD EPYC).", "BoltzTraP2, band interpolation and search for valleys (12 atoms, 8 bands, 512 irreducible k-points): 5 s on 4 vCPUs (AMD EPYC).", "Together these used 25 vCPU-minutes."]}}